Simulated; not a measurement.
{"formula": "HfAs2", "space_group": "I4/mcm", "property": "relaxed structure and formation energy", "method": {"name": "r²SCAN", "program": "dft", "known_error": "On compounds other than oxides and halides in our tests, it missed measured formation enthalpies by 0.06 eV per atom and volumes by 1.6% on average. Its competing phases and elements may have used any of our builds. Put on one zero, their energies agreed within 0.13 meV per atom in nine of ten, but about one magnetic run in fifty ended in another state."}, "notes": ["A learned potential took the relaxation's first steps, and DFT finished it. No distortion of lower symmetry was looked for, except any that an order of spins or orbitals brings, so the crystal may be unstable against one.", "The values with spin–orbit coupling rest on a further run, with no atom moved. All the others leave it out.", "The hull is built from a list of measured and predicted phases of these elements, in the same method. Most of those were relaxed by a learned potential and then loosely by DFT, which in a few left the potential's cell as it was.", "In our tests the cohesive energies of 22 transition metals missed by 0.4 eV per atom on average, and a compound carries its elements' errors in proportion.", "The states at the Fermi level are averaged over about 0.1 eV.", "The formation energy is relative to hcp Hf and black As (not its usual form)."], "values": {"formation_energy_eV_per_atom": -0.813, "energy_above_hull_meV_per_atom": 28, "cohesive_energy_eV_per_atom": 4.85, "band_gap_eV": 0.0, "states_at_fermi_level_per_eV_per_atom": 0.14, "unenhanced_sommerfeld_coefficient_mJ_per_K2_per_mol_of_atoms": 0.32, "density_g_per_cm3": 9.38, "volume_Å3_per_atom": 19.36, "magnetic_order": "none", "formation_energy_with_spin_orbit_eV_per_atom": -0.812, "band_gap_with_spin_orbit_eV": 0.0, "states_at_fermi_level_with_spin_orbit_per_eV_per_atom": 0.14, "dimensions_of_bonding": 3, "is_polar": false, "nearest_neighbours_Å": {"As–As": 2.4, "Hf–As": 2.81}, "neighbours": {"Hf": "8 As at 2.81 Å and 2 Hf at 3.34 Å [HfAs₈ square antiprism]", "As": "1 As at 2.40 Å and 4 Hf at 2.81 Å"}, "lowest_mixture_of_other_formulas": [{"formula": "Hf5As9", "space_group": "P4/n", "share_of_atoms": 0.933, "formation_energy_eV_per_atom": -0.871, "structure_is_by_analogy": true}, {"formula": "As", "share_of_atoms": 0.067}], "energy_above_that_mixture_meV_per_atom": -1}, "structure": {"cell": {"a": 5.897, "c": 6.683}, "sites": [["Hf", "4a", 0, 0, 0.25], ["As", "8h", 0.1441, 0.6441, 0]], "relaxed_in": "r²SCAN", "before_relaxation": {"source": "a calculated one from the Open Quantum Materials Database", "space_group": "I4/mcm", "cell": {"a": 5.918, "c": 6.684}, "sites": [["Hf", "4a", 0, 0, 0.25], ["As", "8h", 0.145, 0.645, 0]]}}, "notes_on_the_results": {"notes": ["Through its 8 As, Hf shares faces with 2 Hf, edges with 4 Hf, and corners with 8 Hf.", "The crystal lies 28 meV per atom above another structure of this formula, one from the Materials Project in space group Pnma. That structure has a formation energy of −0.842 eV per atom and 18.8 Å³ per atom, and is listed with 12 atoms in its primitive cell. On its own mesh of k-points, that structure's gap is zero in r²SCAN. The Materials Project or the COD lists a sample in that space group.", "No lower state came from starting with parallel spins.", "Its electrons could fill whole bands, but these overlap the next by at least 1.67 eV."]}, "run_times": {"relaxation_and_ground_state": ["The learned potential PET-MAD, first guess at the structure, which DFT may not use (6 atoms): 8 s on 4 vCPUs (AMD EPYC).", "r²SCAN single point, 5 runs (6 atoms): from 9 s (7×7×7 k-mesh, light settings) to 16 s (9×9×9 k-mesh) on 4 vCPUs (Intel Xeon), summing to 64 s.", "r²SCAN relaxation (6 atoms, 7×7×7 k-mesh, 7 steps): 17 s on 4 vCPUs (Intel Xeon).", "r²SCAN relaxation (6 atoms, 9×9×9 k-mesh, 4 steps): 8 s on 16 vCPUs (Intel Xeon).", "r²SCAN single point with band energies (6 atoms, 384 k-points, bands at 163 k-points): 21 s on 4 vCPUs (Intel Xeon).", "r²SCAN single point with density of states (6 atoms, 6×6×6 k-mesh, 12×12×12 k-mesh for the density of states): 17 s on 4 vCPUs (Intel Xeon).", "r²SCAN+SOC single point with density of states (6 atoms, 6×6×6 k-mesh, 12×12×12 k-mesh for the density of states): 17 s on 16 vCPUs (Intel Xeon).", "Together these used 15 vCPU-minutes."]}}